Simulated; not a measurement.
{"material": "amorphous GaNbO₄ on 4H-SiC", "family": "amorphous insulators on GaN and silicon carbide", "design": {"channel": "4H-SiC", "host": "Nb", "guest": "Ga", "share": 0.5, "nitrogen": 0}, "what": "band alignment of amorphous GaNbO₄ on 4H-SiC(0001)", "method": "The line-up is the mean of 10 stacks in r²SCAN, and the insulator's edges are the median of 6 vibrating cells in dielectric-dependent PBE0. All were quenched with the learned potential PET-MAD. The channel's edges are HSE06's, with spin–orbit coupling. The code is our DFT code, but for the channel's lattice and spin–orbit shift and the permittivity, which are VASP's. The interfaces are abrupt, with no interlayer. A stack has a gap if r²SCAN gives it over 0.3 eV at its one k-point. The others are averaged in, and the barriers are unsound if they are the majority. VASP is version 6.6.1, in our patched build r9 for the channel, and our patched build r10 for the permittivity. Stacks and cells of the glass are tested by their structures, with limits of our own, and those that fail are left out of the means. A stack fails if no chain of bonds leads through its insulator, if it holds a molecule of N₂, or if it partly crystallised. A cell of the glass fails for either of the last two reasons, and also counts as partly crystallised if neighbouring cations' bond-order vectors q₆ overlap by over 0.5 on average. One with a bond between two anions is also run in r²SCAN on 2×2×2 k-points, and fails unless it has a gap of at least 0.5 eV there. Any that fail several tests are counted under only one. The method's own check against measurements was made without these tests. In 4 of the 6 cells of the glass that count, the conduction edge passes over a different number of empty levels in the snapshot than at rest, so its shift with the vibrations is partly a change of level. PET-MAD gives forces in two ways, as the gradient of its energy and by a quicker direct prediction, which needn't agree with it. The glass alone was quenched with the gradient. The stacks, and the glasses in the method's own check against measurements, were quenched with the direct forces. On average, the middles of the stacks' films are 80% as dense as the glass. The optical permittivity is from r²SCAN in VASP.", "check_against_measurements": {"summary": "Barriers for holes were compared with 18 photoemission values from three groups, mostly of simple oxides on GaN. A change of insulator within one group's values was 0.63 eV off, against 1.03 eV for predicting no change, but among the metal oxides alone it was hardly better than predicting no change. Barriers for electrons failed the same check (1.6 eV off, no better than no change), and oxynitrides, the interface's own dipole and the other properties are unchecked.", "properties": {"barrier for holes": {"bar": "missed, with an error in a change of 0.63 eV, where 0.5 was allowed and predicting no change gives 1.03", "least_change_taken_as_resolved": "0.65 eV"}}, "failed": {"barrier for electrons": "an error in a change of 1.63 eV, against a bar of 0.50 and 1.60 for predicting no change"}}, "known_limit": "Against 12 measured cases on GaN and SiC, ten of this method's conduction edges were within about 0.8 eV, as often high as low. MgO's was about 3 eV too low, and that of an oxide of Al and Ti 1.5 eV too high. So a change in the barrier for electrons between insulators was no better than predicting none.", "caveats": ["By our own rule, a cell is partly crystallised if its cations' strongest Bragg peak is over half a perfect crystal's. Glassy ones have 0.15 to 0.4 of it, and some lie between.", "The hybrid's gaps of these glasses can miss those of real films by about 2 eV either way. Silica's is 9.9 eV against a measured 8.9 (Afanas'ev and Stesmans, 2000), and MgO's barriers on GaN are 2.3 eV for holes and 0.1 for electrons, against a measured 1.2 and 2.8 (Supardan and colleagues, 2019)."], "percent_of_stacks_with_a_gap": 100.0, "channel_gap_ev": 3.137, "values": {"electron_barrier_ev": 0.039, "hole_barrier_ev": 2.399, "insulator_gap_ev": 5.574, "density_g_cm3": 4.2, "optical_permittivity": 3.616}, "standard_errors_of_sampling": {"electron_barrier_ev": 0.132, "hole_barrier_ev": 0.119, "insulator_gap_ev": 0.114, "density_g_cm3": 0.059, "optical_permittivity": 0.053}, "tests_of_the_structures": {"stacks": {"calculated": 10, "passed": 10}, "cells_of_the_glass": {"calculated": 6, "passed": 6}}, "definitions": "The barrier for holes is the channel's valence edge less the insulator's, and that for electrons is the insulator's conduction edge less the channel's. By our own rule, the glass's valence edge passes over one filled level for every 20 anions, which in oxides usually puts it 0.2 to 0.7 eV under the highest, and with nitrogen can put it further. Its conduction edge passes over up to as many empty levels that are spread over fewer than ten atoms.", "run_times": ["r²SCAN and HSE06 on the channel's crystal in our DFT code (8 atoms): 8 s on 16 vCPUs (Intel Xeon).", "melt and quench of the insulator on the channel with PET-MAD, 10 runs (282 atoms): 918 to 2,003 s each on 16 vCPUs (AMD EPYC, Intel Xeon).", "r²SCAN relaxation of the stack in our DFT code, 10 runs (378 atoms): 233 to 570 s each on 16 vCPUs (AMD EPYC, Intel Xeon).", "melt, quench and vibrations of the glass with PET-MAD, on its energy's gradient, 6 runs (108 atoms): 2,719 to 3,807 s each on 4 vCPUs (AMD EPYC).", "r²SCAN relaxation of the glass in our DFT code, 6 runs (108 atoms): 128 to 1,104 s each on 16 vCPUs (AMD EPYC, Intel Xeon).", "levels of the glass in our DFT code, once with HSE06 and twice with dielectric-dependent PBE0, 6 runs (108 atoms): 348 to 615 s each on 16 vCPUs (AMD EPYC, Intel Xeon)."]}